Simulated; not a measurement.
{"formula": "LaZn2", "space_group": "P6/mmm", "property": "electric field gradients and quadrupole couplings", "method": {"name": "r²SCAN", "program": "dft", "known_error": "In our tests on 74 crystals, none a known magnet or with a U, 83 quadrupole couplings lay typically 10% from the measured ones, but small ones can be far off, and in four salts with nearly degenerate d orbitals Fe's Mössbauer splittings were mostly 1.6 to 3 times too large."}, "notes": ["The gradients are for atoms at rest. Vzz is the tensor's principal value of largest size. A coupling is the size of eQVzz/h, for the isotope's tabulated quadrupole moment Q (Stone, IAEA, INDC(NDS)-0833, 2021).", "The gradients are those of the magnetic state, whose order, uneven filling of the orbitals or slight distortion can give a site a gradient or an asymmetry that the structure's symmetry forbids. Where it makes a site's atoms differ, the largest is given. An NQR line leaves out the hyperfine field of that order, which would split it."], "caution": "Some of these results are doubtful; see the notes after them.", "structure": {"cell": {"a": 4.591, "c": 3.757}, "sites": [["La", "1a", 0, 0, 0], ["Zn", "2d", "1/3", "2/3", 0.5]], "relaxed_in": "r²SCAN", "starting_structure": "a calculated one from the Alexandria database"}, "values": {"sites": {"La": {"Vzz_1e21_V_per_m2": 1.87, "asymmetry": 0.0, "Vzz_axis": "along c", "isotope": "139La", "quadrupole_coupling_size_MHz": 9.3, "highest_NQR_line_MHz": 1.99}, "Zn": {"Vzz_1e21_V_per_m2": 7.9, "asymmetry": 0.0, "isotope": "67Zn", "quadrupole_coupling_size_MHz": 23.3, "highest_NQR_line_MHz": 6.99}}}, "ground_state": {"method": "r²SCAN", "program": "dft", "energy_above_hull_meV_per_atom": 28, "magnetic_order": "ferromagnetic"}, "notes_on_the_results": {"notes": ["At Zn, a coarser mesh of k-points may change the gradient by up to a quarter, or by 0.04 × 10²¹ V/m² where it is small.", "The remaining notes are on the crystal's structure and ground state.", "The crystal lies 28 meV per atom above another structure of this formula, one from the Materials Project in space group Imma.", "DFT often gives a metal weak moments that the real one lacks, so this one's may not be real."]}, "run_times": {"this_property": ["r²SCAN single point with electric field gradients (3 atoms, 17,280 k-points, spin-polarised): 55 s on 16 vCPUs (AMD EPYC).", "r²SCAN single point with electric field gradients (3 atoms, 7,128 k-points, spin-polarised): 67 s on 4 vCPUs (AMD EPYC).", "Together these used 19 vCPU-minutes."]}}